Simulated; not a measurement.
{"formula": "SrGa2SnO6", "space_group": "R-3", "property": "dielectric response", "method": {"name": "r²SCAN perturbation theory, at 0 K", "program": "dft", "known_error": "In our tests against measurements, in r²SCAN, electronic permittivities of main-group and closed-shell compounds were typically 4% too high (65 crystals), and static ones under 20 were 4% off (85, mostly measured at room temperature)."}, "notes": ["The indices and the reflectance, at normal incidence, hold well below the gap and above the vibrations, and the polarisability is by Clausius and Mossotti's relation. A single permittivity is a mean over directions, and the single index and the reflectance follow from the mean electronic permittivity. The principal indices are listed lowest first, and the birefringence is their spread.", "Tensors have x along a and y in the plane of a and b, and a Born tensor is that of the atom at its site's listed position, with a row for each direction of the field.", "The listed frequencies are harmonic, at Γ and transverse, with each degenerate set given once. Stability away from Γ wasn't calculated.", "The values leave out spin–orbit coupling.", "The remaining notes are on the crystal's structure and ground state.", "The gap in r²SCAN is typically 20 to 30% too narrow, by our tests."], "structure": {"cell": {"a": 5.214, "c": 17.738}, "sites": [["Sr", "3a", 0, 0, 0], ["Ga", "6c", 0, 0, 0.1785], ["Sn", "3b", 0, 0, 0.5], ["O", "18f", 0.0044, 0.3236, 0.8925]], "relaxed_in": "r²SCAN", "starting_structure": "a calculated one from the Open Quantum Materials Database"}, "values": {"static_permittivity": 10.2, "electronic_permittivity": 3.24, "ionic_permittivity": 6.93, "refractive_index": 1.8, "principal_refractive_indices": [1.685, 1.854, 1.854], "birefringence": 0.17, "reflectance_below_the_gap": 0.082, "electronic_polarisability_Å3_per_formula_unit": 14.2, "static_permittivity_tensor": [[11.8, 0, 0], [0, 11.8, 0], [0, 0, 6.85]], "electronic_permittivity_tensor": [[3.44, 0, 0], [0, 3.44, 0], [0, 0, 2.84]], "born_charges_e": [{"site": "Sr", "mean": 2.62, "tensor": [[2.09, -0.03, 0], [0.03, 2.09, 0], [0, 0, 3.68]]}, {"site": "Ga", "mean": 2.87, "tensor": [[3.44, 0.01, 0], [-0.01, 3.44, 0], [0, 0, 1.74]]}, {"site": "Sn", "mean": 3.62, "tensor": [[4.33, 0.02, 0], [-0.02, 4.33, 0], [0, 0, 2.19]]}, {"site": "O", "mean": -2.0, "tensor": [[-2.2, 0.05, -0.11], [0.05, -2.23, 0.11], [-0.14, 0.18, -1.56]]}], "infrared_active_frequencies_cm-1": [103, 130, 207, 232, 300, 411, 431, 527, 569, 579], "permittivity_that_each_adds": [0.66, 0.15, 0.78, 1.99, 1.1, 0.12, 1.8, 0.13, 0.16, 0.05], "other_optical_frequencies_cm-1": [157, 255, 350, 409, 469, 549, 557, 609], "highest_polar_longitudinal_frequency_cm-1": 649}, "ground_state": {"method": "r²SCAN", "program": "dft", "energy_above_hull_meV_per_atom": 40, "magnetic_order": "none"}, "notes_on_the_results": {"notes": ["Of the 6.93 that the ions add to the mean permittivity, 1.99 comes from the vibration at 232 cm⁻¹ (kinetic energy 61% O, 23% Ga and 16% Sn), 1.80 from that at 431 cm⁻¹ (83% O and 12% Ga) and 1.10 from that at 300 cm⁻¹ (44% Sn, 34% O and 22% Ga). The lowest vibration that adds 0.1 or more is at 103 cm⁻¹ (79% Sr and 11% Ga), and adds 0.66. The polar vibrations' mean frequency, weighted by what each adds and taken over inverse squares, is 215 cm⁻¹.", "The lowest optical vibration's kinetic energy is 79% Sr and 11% Ga, and the highest one's 100% O.", "The structure's symmetry forbids piezoelectricity."]}, "run_times": {"this_property": ["r²SCAN DFPT Γ-point phonons, permittivity and Born charges with their ground state (10 atoms, 81 k-points, further k-points of its own for the field's response): 15 s on 16 vCPUs (AMD EPYC)."]}}